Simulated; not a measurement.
{"formula": "BaS2", "space_group": "C2/c", "property": "dielectric response", "method": {"name": "r²SCAN perturbation theory for the field, and r²SCAN+rVV10 finite displacements for the vibrations, at 0 K", "program": "dft", "known_error": "In our tests against measurements, in r²SCAN, electronic permittivities of main-group and closed-shell compounds were typically 4% too high (65 crystals), and static ones under 20 were 4% off (85, mostly measured at room temperature)."}, "notes": ["The indices and the reflectance, at normal incidence, hold well below the gap and above the vibrations, and the polarisability is by Clausius and Mossotti's relation. A single permittivity is a mean over directions, and the single index and the reflectance follow from the mean electronic permittivity. The principal indices are listed lowest first, and the birefringence is their spread.", "Tensors have x along a and y in the plane of a and b, and a Born tensor is that of the atom at its site's listed position, with a row for each direction of the field.", "The listed frequencies are harmonic, at Γ and transverse, with each degenerate set given once. Stability away from Γ wasn't calculated.", "The remaining notes are on the crystal's structure and ground state.", "The gap in r²SCAN+rVV10 is typically 20 to 30% too narrow, by our tests."], "caution": "The crystal's structure or ground state is in some doubt; see the notes after the results.", "values": {"static_permittivity": 9.16, "electronic_permittivity": 4.71, "ionic_permittivity": 4.45, "refractive_index": 2.17, "principal_refractive_indices": [2.02, 2.1, 2.377], "birefringence": 0.357, "reflectance_below_the_gap": 0.136, "electronic_polarisability_Å3_per_formula_unit": 11.6, "static_permittivity_tensor": [[9.9, 0, 0.16], [0, 9.5, 0], [0.16, 0, 8.1]], "electronic_permittivity_tensor": [[5.65, 0, 0.03], [0, 4.41, 0], [0.03, 0, 4.08]], "born_charges_e": [{"site": "Ba", "mean": 2.63, "tensor": [[2.51, 0, 0.11], [0, 2.61, 0], [0.19, 0, 2.76]]}, {"site": "S", "mean": -1.31, "tensor": [[-1.26, -0.25, -0.06], [-0.15, -1.31, -0.05], [-0.1, -0.06, -1.38]]}], "infrared_active_frequencies_cm-1": [86, 109, 153, 165, 166, 182], "permittivity_that_each_adds": [0.87, 0.66, 1.09, 1.01, 0.73, 0.09], "other_optical_frequencies_cm-1": [69, 83, 133, 168, 174, 180, 188, 470, 471], "highest_polar_longitudinal_frequency_cm-1": 223}, "measured": ["Measured on BaS2 (C2/c): highest zone-centre phonon 474 cm⁻¹ (nanostructure, Raman)."], "structure": {"cell": {"a": 9.302, "b": 4.739, "c": 9.03, "beta": 118.32}, "sites": [["Ba", "4e", 0, 0.1437, 0.25], ["S", "8f", 0.1612, 0.353, 0.0221]], "relaxed_in": "r²SCAN+rVV10", "starting_structure": "a measured one from the Crystallography Open Database"}, "ground_state": {"method": "r²SCAN+rVV10", "program": "dft", "energy_above_hull_meV_per_atom": 6, "magnetic_order": "none"}, "notes_on_the_results": {"notes": ["Of the 4.45 that the ions add to the mean permittivity, 1.09 comes from the vibration at 153 cm⁻¹ (kinetic energy 73% S and 27% Ba), 1.01 from that at 165 cm⁻¹ (77% S and 23% Ba) and 0.87 from that at 86 cm⁻¹ (90% S). The polar vibrations' mean frequency, weighted by what each adds and taken over inverse squares, is 125 cm⁻¹.", "The lowest optical vibration's kinetic energy is 91% Ba, and the highest one's 100% S.", "The structure's symmetry forbids piezoelectricity.", "The remaining notes are on the crystal's structure and ground state.", "Learned potentials relaxed some other structures of this formula and put them higher, and DFT didn't calculate them, so one may still be lower."]}, "run_times": {"this_property": ["r²SCAN+rVV10 finite-difference Γ-point phonons with their ground state (6 atoms, 98 k-points): 25 s on 16 vCPUs (AMD EPYC).", "r²SCAN DFPT permittivity and Born charges with their ground state (6 atoms, 98 k-points, 98-point k-mesh for the density and further k-points of its own for the field's response): 14 s on 16 vCPUs (AMD EPYC).", "Together these used 10 vCPU-minutes."]}}